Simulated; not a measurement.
{"formula": "ScIr2", "space_group": "Fd-3m", "property": "relaxed structure and ground state", "method": {"name": "PBE", "program": "dft", "in_general": "The crystal is relaxed with density functional theory in a plane-wave PAW code, using PBE, a GGA functional, with spin. DFT starts from a learned potential's guess (PET-MAD or PET-OMat) where that lies near the starting structure, and from the starting structure too where the guess goes far. A few collinear magnetic orders are tried wherever a moment survives, and the relaxation keeps the starting symmetry unless such an order lowers it. All this is at 0 K, for perfectly ordered crystals, without zero-point energy, spin–orbit coupling, a Hubbard U or long-range dispersion forces."}, "structure": {"origin_choice": 2, "cell": {"a": 7.403}, "sites": [["Sc", "8a", 0.125, 0.125, 0.125], ["Ir", "16d", 0.5, 0.5, 0.5]], "relaxed_in": "PBE", "starting_structure": "a measured one from the Crystallography Open Database", "before_relaxation": {"space_group": "Fd-3m", "origin_choice": 2, "cell": {"a": 7.348}, "sites": [["Sc", "8a", 0.125, 0.125, 0.125], ["Ir", "16d", 0.5, 0.5, 0.5]]}}, "values": {"volume_Å3_per_atom": 16.9, "density_g_per_cm3": 14.06, "formation_energy_eV_per_atom": -0.743, "band_gap_eV": 0.0, "magnetic_order": "none"}, "measured": ["Measured at an unlisted temperature: a = 7.348 Å (Compton and Matthias, Acta Crystallographica 12, 651, 1959; COD 2310175). The relaxed volume is 2.3% larger."], "notes_on_the_results": {"notes": ["Relaxed ScIr₂: space group Fd-3m, 6 atoms in the primitive cell, 16.90 Å³ per atom, 14.06 g/cm³", "Neighbours: Sc has 12 Ir at 3.07 Å and 4 Sc at 3.21 Å. Ir has 6 Ir at 2.62 Å and 6 Sc at 3.07 Å [icosahedron].", "Formation energy: −0.743 eV per atom, from hcp Sc (space group P6_3/mmc) and fcc Ir (space group Fm-3m).", "Magnetism: no moments. No lower state came from starting with parallel spins.", "Band gap (PBE): none, so it is a metal. The density of states at the Fermi level, averaged over about 0.1 eV, is 0.66 per eV per atom."]}, "run_times": {"this_calculation": ["PBE single point, 5 runs (6 atoms): from 4 s (5×5×5 k-mesh, spin-polarised) to 5 s (1,024 k-points) on 4 vCPUs (Intel Xeon), summing to 21 s.", "PBE relaxation (6 atoms, 7×7×7 k-mesh, 4 steps): 5 s on 4 vCPUs (Intel Xeon).", "PBE single point with band energies (6 atoms, 432 k-points, bands at 83 k-points): 7 s on 4 vCPUs (Intel Xeon).", "Together these used 2.2 vCPU-minutes."]}}